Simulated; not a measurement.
{"formula": "HfZrIrPd", "space_group": "F-43m", "property": "orbital make-up of the electronic states", "method": {"name": "r²SCAN, with Löwdin's projections of the states", "program": "our DFT code", "known_error": "In our tests on 61 crystals, our DFT code and VASP agreed within 0.05 eV on a centre and 1 point on a share nine times in ten, but another choice of orbitals often changes a share by 10 to 60% of itself, and typically moves a centre by 0.1 eV, or by 0.3 for an early metal's d and 0.7 for a metal's p."}, "notes": ["Our DFT code projects the states on free atoms' orbitals, made orthogonal by Löwdin's method, and our own script averages over energy, so counts and shares are approximate.", "A shell's centre is the mean energy of the middle 80% of its filled states, over all its element's atoms, and its marks are the means around their 10% and 90% points. Its count includes its share of the bonds, so a formally empty shell has one too.", "Energies are from the Fermi level, and states are counted down to −12 eV, or −17 for Hf 5d and Zr 4d. A shell may have gaps between its marks, so its centre is a mean and needn't be a level. Weight in a distant band can pull a mark far out, and the centre too.", "Densities of states are of both spins, and are converged to about 5%, except beside narrow peaks and in dips. Those at the Fermi level are averaged over about 0.1 eV, so beside a steep edge they take in its tail.", "The rest of the states lies in shells that aren't named, such as most elements' outer s, or in no orbital, as between the atoms. Most metals' empty p shells aren't projected on, so their neighbours' counts and shares take in part of that weight.", "These states are calculated without spin–orbit coupling, which would split Hf 5d and Ir 5d."], "structure": {"cell": {"a": 6.595}, "sites": [["Hf", "4a", 0, 0, 0], ["Zr", "4b", 0.5, 0.5, 0.5], ["Ir", "4c", 0.25, 0.25, 0.25], ["Pd", "4d", 0.75, 0.75, 0.75]], "relaxed_in": "r²SCAN", "starting_structure": "a calculated one from the Alexandria database"}, "values": {"filled_shells": {"Hf 5d": {"electrons_per_atom": 2.9, "centre_eV": -3.19, "lower_mark_eV": -5.3, "upper_mark_eV": -0.4}, "Zr 4d": {"electrons_per_atom": 3.0, "centre_eV": -3.07, "lower_mark_eV": -5.4, "upper_mark_eV": -0.4}, "Ir 5d": {"electrons_per_atom": 7.9, "centre_eV": -3.57, "lower_mark_eV": -5.0, "upper_mark_eV": -2.1}, "Pd 4d": {"electrons_per_atom": 9.2, "centre_eV": -4.01, "lower_mark_eV": -5.2, "upper_mark_eV": -2.1}}, "states_at_the_fermi_level_per_eV_per_atom": 0.76, "mean_states_per_eV_per_atom_in_ranges_from_the_fermi_level": {"−1.5 to 0 eV": 0.52, "−0.3 to 0 eV": 0.68, "0 to 0.3 eV": 0.88, "0 to 1.5 eV": 1.1}, "shares_at_the_fermi_level_percent": {"Zr 4d": 32, "Hf 5d": 25, "Ir 5d": 18, "Pd 4d": 10, "the rest": 16}, "states_at_the_fermi_level_per_eV_per_atom_of_its_element": {"Hf 5d": 0.77, "Zr 4d": 0.96, "Ir 5d": 0.54, "Pd 4d": 0.3}}, "ground_state": {"method": "r²SCAN", "program": "our DFT code", "energy_above_hull_meV_per_atom": 71, "magnetic_order": "none"}, "notes_on_the_results": {"notes": ["Within 1.5 eV of the Fermi level the density of states, per eV and atom and averaged over about 0.1 eV, is highest (1.51) at the upper end of that range. Within 1.5 eV of the Fermi level it is lowest (0.25) at −1.30 eV."]}, "run_times": {"this_property": ["Our DFT code, r²SCAN single point with density of states (4 atoms, 9×9×9 k-mesh, 17×17×17 k-mesh for the density of states): 20 s on 4 vCPUs (AMD EPYC)."]}}